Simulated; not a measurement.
{"formula": "RbNaS", "space_group": "P4/nmm", "property": "surface energy and band edges", "of": {"face": "(0 0 1)", "termination": "Rb, with S at 1.09 Å beneath it as cut"}, "method": {"name": "r²SCAN+rVV10 on a slab, with HSE06 for the band edges that are marked so", "program": "dft", "known_error": "In our tests on ten faces, ionisation energies were on average 0.4 eV off in HSE06 and 0.8 in r²SCAN, and up to 1.1 and 1.7 too low (MgO), and seven faces' affinities 0.3 and 0.4 eV off on average, and up to 0.9 and 1.2; the surface energy is untested."}, "notes": ["The cut breaks 9.2 Rb–S (3.33 Å) bonds per nm², for the two new faces together.", "The slab is bare and stoichiometric. A learned potential (PET-OMat) chose its cut and starting positions, from which r²SCAN+rVV10 relaxed it, with its middle held. A reconstruction may have been missed.", "The remaining notes are on the crystal's structure and ground state.", "The gap in r²SCAN+rVV10 is typically 20 to 30% too narrow, by our tests."], "caution": "The crystal's structure or ground state is in some doubt; see the notes after the results.", "values": {"surface_energy_J_per_m2": 0.26, "ionisation_energy_eV": 3.04, "electron_affinity_eV": 0.07, "ionisation_energy_hse06_eV": 3.41, "electron_affinity_hse06_eV": -0.06, "tensile_surface_stress_averaged_over_directions_N_per_m": 0.5, "outer_atoms_move_out_from_slab_middle_A": {"Rb": -0.01}}, "structure": {"origin_choice": 2, "cell": {"a": 4.664, "c": 7.508}, "sites": [["Rb", "2c", 0.25, 0.25, 0.3509], ["Na", "2a", 0.75, 0.25, 0], ["S", "2c", 0.25, 0.25, 0.7943]], "relaxed_in": "r²SCAN+rVV10", "starting_structure": "a measured one from the Crystallography Open Database", "slab": {"atoms": 18, "thickness_A": 22.5, "surface_cell": {"a": 4.66, "b": 4.66, "gamma": 90.0}}}, "ground_state": {"method": "r²SCAN+rVV10", "program": "dft", "energy_above_hull_meV_per_atom": 0, "magnetic_order": "none"}, "notes_on_the_results": {"notes": ["The remaining notes are on the crystal's structure and ground state.", "Learned potentials relaxed some other structures of this formula and put them higher, and DFT didn't calculate them, so one may still be lower."]}, "run_times": {"this_property": ["The learned potential PET-OMat, first guess at the structure, which DFT may not use (6 atoms): 13 s on 4 vCPUs (AMD EPYC).", "The learned potential PET-OMat, screening and relaxations of candidate slabs, 3 runs (at most 128 atoms): from 37 s (1 face) to 2.6 min (12 faces) on 16 vCPUs, summing to 4.0 min.", "r²SCAN+rVV10 relaxation in a fixed cell (12 atoms, 16 k-points, cell with vacuum, 3 steps): 12 s on 4 vCPUs (Intel Xeon).", "r²SCAN+rVV10 relaxation in a fixed cell, 7 runs (cell with vacuum): from 11 s (18 atoms, 16 k-points, 2 steps) to 75 s (60 atoms, 8 k-points, 5 steps) on 16 vCPUs, summing to 3.0 min.", "r²SCAN+rVV10 single point, 11 runs: from 6 s (6 atoms, 100 k-points) to 40 s (36 atoms, 3 k-points, cell with vacuum) on 4 vCPUs (Intel Xeon), summing to 2.7 min.", "r²SCAN+rVV10 single point, 5 runs (cell with vacuum): from 6 s (30 atoms, 15 k-points) to 60 s (60 atoms, 10 k-points) on 16 vCPUs, summing to 2.2 min.", "r²SCAN+rVV10 single point with band energies, 4 runs (cell with vacuum): from 6 s (18 atoms, 25 k-points, bands at 17 k-points) to 55 s (36 atoms, 15 k-points, bands at 22 k-points) on 16 vCPUs, summing to 2.2 min.", "r²SCAN+rVV10 single point with band energies (6 atoms, 75 k-points, bands at 1 k-point): 6 s on 4 vCPUs (Intel Xeon).", "HSE06 single point with band energies (6 atoms, 75 k-points, bands at 1 k-point): 13 s on 16 vCPUs (Intel Xeon).", "HSE06 single point, 4 runs (cell with vacuum): from 9 s (12 atoms, 9 k-points) to 73 s (24 atoms, 6 k-points) on 16 vCPUs, summing to 2.5 min.", "Together these used 4.0 vCPU-hours.", "These runs were for 4 cuts of its faces together."]}}